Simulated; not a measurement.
{"formula": "GdInO3", "space_group": "P6_3cm", "property": "magnetic ground state among collinear orders", "method": {"name": "r²SCAN", "program": "dft", "known_error": "On compounds whose moments are Gd's in our tests, it told rightly whether a magnet has a net moment or is an antiferromagnet in 74 of 88, and gave a net moment to 14 of the 68 antiferromagnets."}, "notes": ["The moments are spins alone, and a site's is that within a sphere whose radius is about 0.4 of its atom's shortest bond.", "A label such as Gd1 counts that element's sites, in the structure's order.", "The gap of an oxide of Zn, Cd, In or tetravalent Sn in r²SCAN is often half the real one."], "caution": "Some of these results are doubtful; see the notes after them.", "structure": {"cell": {"a": 6.358, "c": 12.344}, "sites": [["Gd", "2a", 0, 0, 0], ["Gd", "4b", "1/3", "2/3", 0.0364], ["In", "6c", 0.3336, 0, 0.2709], ["O", "2a", 0, 0, 0.3], ["O", "4b", "1/3", "2/3", 0.2453], ["O", "6c", 0.3065, 0, 0.1011], ["O", "6c", 0.3609, 0, 0.4392]], "relaxed_in": "r²SCAN", "starting_structure": "a measured one from the Crystallography Open Database"}, "values": {"magnetic_order": "ferrimagnetic", "kind_of_order_is_decided_in_this_method": false, "net_moment_μB_per_formula_unit": 2.33, "magnetisation_T": 0.38, "site_moments_μB": {"Gd1": -6.86, "Gd2": 6.87}, "list_of_orders": [{"order": "the ground state's order (spins opposed in none of the Gd2–Gd2 pairs at 3.67 Å, all of the Gd1–Gd2 pairs at 3.70 Å and none of the Gd1–Gd1 pairs at 6.17 Å)", "energy_meV_per_magnetic_atom": -3.0}, {"order": "spins opposed in none of the Gd2–Gd2 pairs at 3.67 Å, all of the Gd1–Gd2 pairs at 3.70 Å and all of the Gd1–Gd1 pairs at 6.17 Å", "energy_meV_per_magnetic_atom": -3.0}, {"order": "spins opposed in half of the Gd2–Gd2 pairs at 3.67 Å, 3/4 of the Gd1–Gd2 pairs at 3.70 Å and none of the Gd1–Gd1 pairs at 6.17 Å", "energy_meV_per_magnetic_atom": -2.9}, {"order": "spins opposed in all of the Gd2–Gd2 pairs at 3.67 Å, half of the Gd1–Gd2 pairs at 3.70 Å and none of the Gd1–Gd1 pairs at 6.17 Å", "energy_meV_per_magnetic_atom": -2.9}, {"order": "parallel spins", "energy_meV_per_magnetic_atom": 0}]}, "measured": ["The measured magnetic order is antiferromagnetic, down to 1.8 K, from the magnetisation (Wu et al., arXiv:2108.02675, 2021).", "A real order can be non-collinear, or repeat over a longer distance than any of the few arrangements that are calculated."], "ground_state": {"method": "r²SCAN", "program": "dft", "energy_above_hull_meV_per_atom": 0}, "notes_on_the_results": {"notes": ["By their coarse meshes of k-points, the list's energies can be several meV off.", "Learned potentials relaxed some other structures of this formula and put them higher, and DFT didn't calculate them, so one may still be lower.", "The magnetic order is undecided, since the lowest states are too close to rank with confidence. One of them has opposed spins and no net moment, and the values are for another. Spins are parallel out to 3.67 Å, and opposed in all of the Gd1–Gd2 pairs at 3.70 Å.", "This is the lowest state found from 18 collinear starts. The list's distances and energies, per Gd, are from rougher runs with fewer k-points, on the structure relaxed from parallel spins. With the full k-points, and relaxed only where that promised a gain, this state lies 3.0 meV per Gd below parallel spins. The gap depends on the order: in r²SCAN and on the same k-points, another state, with opposed spins and no net moment, has a gap that is 0.11 eV wider. The list leaves out further states, from −2.9 up."]}}